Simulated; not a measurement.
{"series": "A film of a polar (Pca2₁) fluorite-type crystal (001), 8 cation planes thick, at the polar bulk's lattice, between V-ended VN(111) electrodes", "what_changes": "the film", "about": "These values are gathered from the members' own records, and the series may have further members that aren't given here. A pair of members is compared in the methods that have both. The methods disagree on it if two put it in opposite orders, each by more than any stated margin, and it's otherwise too close to tell if one is within that margin. Signs are counted likewise. A percentage is null where the mean size is within the margin. Agreement between methods doesn't show that they're right.", "quantities": [{"quantity": "the electron barrier at the top electrode, with the polarisation pointing towards it, with HSE06's band edges, in eV", "methods_and_checks": ["Each is a shorted, periodic stack at 0 K, relaxed in r²SCAN+rVV10 in VASP from one domain, with interfaces that the learned potential PET-MAD proposed. The other methods are single points on that structure. The electrodes are strained onto the film, by amounts and in cells that can differ between members. An alloy is one ordered arrangement. A stack with an electrode of pure Fe, Co or Ni has collinear spin, and any other has no spin, even if it's magnetic. A barrier is the distance from the Fermi level to the film's band edge, extrapolated to its outermost cations along the straight line of the electrostatic potential at its middle's atoms, whose slope is the field. In a polar (001) fluorite that line is fitted with a tail from each face, which falls to 31% a plane, so its field is the one that the middle would have without the faces' distortions. The values with HSE06's edges are r²SCAN+rVV10's, moved by HSE06's shift of the edge in the film's bulk, so for one bulk their changes are r²SCAN+rVV10's own. These ideal interfaces miss our marks against measured ones, which are rough, oxidised and full of defects. Our 52 barriers with HSE06's edges are a mean of 0.6 eV (28%) off, counting three that we couldn't calculate as wholly wrong, and their changes between electrodes 0.47 eV (94%), with 71% of signs right. In GaN the Fermi level always came out too near the valence band, by up to 1.2 eV. In our own tests, HSE06 in the whole stack differed from its edges alone by a mean of 0.15 eV, and by up to 0.7 (25%). An electrode twice as thick moved two stacks' barriers by up to 0.07 eV (3%), and Quantum ESPRESSO matched VASP's PBEsol barriers to a mean of 0.01 eV (under 1%). Faces of nearly the same energy can have very different barriers, and the search can miss a lower one. Between HfO₂, Hf₀.₅Zr₀.₅O₂ and ZrO₂ on one electrode, beyond the usual shift between those films, 30% of the barriers differed by over 0.25 eV (14% of their mean), and the worst by 2.5 eV, which can reverse the change on switching. So such a difference may come from the face that was found, and not from the film or electrode."], "members": [{"member": "HfO₂", "note": "Its cell has 79 Å², with an electrode strained by up to 4%.", "HSE06's edges on r²SCAN+rVV10's line-up": 2.4}, {"member": "Hf₀.₅Zr₀.₅O₂", "note": "Its cell has 79 Å², with an electrode strained by up to 5%."}, {"member": "ZrO₂", "note": "Its cell has 80 Å², with an electrode strained by up to 5%.", "HSE06's edges on r²SCAN+rVV10's line-up": 1.91}]}, {"quantity": "the electron barrier at the top electrode, with the polarisation pointing towards it, in eV", "methods_and_checks": ["Each is a shorted, periodic stack at 0 K, relaxed in r²SCAN+rVV10 in VASP from one domain, with interfaces that the learned potential PET-MAD proposed. The other methods are single points on that structure. The electrodes are strained onto the film, by amounts and in cells that can differ between members. An alloy is one ordered arrangement. A stack with an electrode of pure Fe, Co or Ni has collinear spin, and any other has no spin, even if it's magnetic. A barrier is the distance from the Fermi level to the film's band edge, extrapolated to its outermost cations along the straight line of the electrostatic potential at its middle's atoms, whose slope is the field. In a polar (001) fluorite that line is fitted with a tail from each face, which falls to 31% a plane, so its field is the one that the middle would have without the faces' distortions. These ideal interfaces miss our marks against measured ones, which are rough, oxidised and full of defects. Our 52 barriers with HSE06's edges are a mean of 0.6 eV (28%) off, counting three that we couldn't calculate as wholly wrong, and their changes between electrodes 0.47 eV (94%), with 71% of signs right. In GaN the Fermi level always came out too near the valence band, by up to 1.2 eV. In our own tests, HSE06 in the whole stack differed from its edges alone by a mean of 0.15 eV, and by up to 0.7 (25%). An electrode twice as thick moved two stacks' barriers by up to 0.07 eV (3%), and Quantum ESPRESSO matched VASP's PBEsol barriers to a mean of 0.01 eV (under 1%). Faces of nearly the same energy can have very different barriers, and the search can miss a lower one. Between HfO₂, Hf₀.₅Zr₀.₅O₂ and ZrO₂ on one electrode, beyond the usual shift between those films, 30% of the barriers differed by over 0.25 eV (14% of their mean), and the worst by 2.5 eV, which can reverse the change on switching. So such a difference may come from the face that was found, and not from the film or electrode."], "members": [{"member": "HfO₂", "note": "Its cell has 79 Å², with an electrode strained by up to 4%.", "r²SCAN+rVV10": 1.97, "PBEsol": 1.72, "LDA": 1.66, "RPBE": 1.85}, {"member": "Hf₀.₅Zr₀.₅O₂", "note": "Its cell has 79 Å², with an electrode strained by up to 5%.", "r²SCAN+rVV10": 1.68, "PBEsol": 1.46, "LDA": 1.42, "RPBE": 1.53}, {"member": "ZrO₂", "note": "Its cell has 80 Å², with an electrode strained by up to 5%.", "r²SCAN+rVV10": 1.5, "PBEsol": 1.3, "LDA": 1.27, "RPBE": 1.36}], "agreement": {"margin": 0.05, "all methods": {"on_each_member's_sign": {"agree": 3, "disagree": 0}, "on_each_pair's_order": {"agree": 3, "disagree": 0}}, "PBEsol against r²SCAN+rVV10": {"on_each_member's_sign": {"agree": 3, "disagree": 0}, "on_each_pair's_order": {"agree": 3, "disagree": 0}, "mean_difference": -0.223, "mean_absolute_difference_as_percent_of_the_mean_size": 13.0, "mean_absolute_difference_in_changes_between_members_as_percent_of_their_mean_size": 10.6}, "LDA against r²SCAN+rVV10": {"on_each_member's_sign": {"agree": 3, "disagree": 0}, "on_each_pair's_order": {"agree": 3, "disagree": 0}, "mean_difference": -0.267, "mean_absolute_difference_as_percent_of_the_mean_size": 15.5, "mean_absolute_difference_in_changes_between_members_as_percent_of_their_mean_size": 17.0}, "RPBE against r²SCAN+rVV10": {"on_each_member's_sign": {"agree": 3, "disagree": 0}, "on_each_pair's_order": {"agree": 3, "disagree": 0}, "mean_difference": -0.137, "mean_absolute_difference_as_percent_of_the_mean_size": 8.0, "mean_absolute_difference_in_changes_between_members_as_percent_of_their_mean_size": 6.4}}}, {"quantity": "the electron barrier at the top electrode, with the polarisation pointing away from it, with HSE06's band edges, in eV", "methods_and_checks": ["Each is a shorted, periodic stack at 0 K, relaxed in r²SCAN+rVV10 in VASP from one domain, with interfaces that the learned potential PET-MAD proposed. The other methods are single points on that structure. The electrodes are strained onto the film, by amounts and in cells that can differ between members. An alloy is one ordered arrangement. A stack with an electrode of pure Fe, Co or Ni has collinear spin, and any other has no spin, even if it's magnetic. A barrier is the distance from the Fermi level to the film's band edge, extrapolated to its outermost cations along the straight line of the electrostatic potential at its middle's atoms, whose slope is the field. In a polar (001) fluorite that line is fitted with a tail from each face, which falls to 31% a plane, so its field is the one that the middle would have without the faces' distortions. The values with HSE06's edges are r²SCAN+rVV10's, moved by HSE06's shift of the edge in the film's bulk, so for one bulk their changes are r²SCAN+rVV10's own. These ideal interfaces miss our marks against measured ones, which are rough, oxidised and full of defects. Our 52 barriers with HSE06's edges are a mean of 0.6 eV (28%) off, counting three that we couldn't calculate as wholly wrong, and their changes between electrodes 0.47 eV (94%), with 71% of signs right. In GaN the Fermi level always came out too near the valence band, by up to 1.2 eV. In our own tests, HSE06 in the whole stack differed from its edges alone by a mean of 0.15 eV, and by up to 0.7 (25%). An electrode twice as thick moved two stacks' barriers by up to 0.07 eV (3%), and Quantum ESPRESSO matched VASP's PBEsol barriers to a mean of 0.01 eV (under 1%). Faces of nearly the same energy can have very different barriers, and the search can miss a lower one. Between HfO₂, Hf₀.₅Zr₀.₅O₂ and ZrO₂ on one electrode, beyond the usual shift between those films, 30% of the barriers differed by over 0.25 eV (14% of their mean), and the worst by 2.5 eV, which can reverse the change on switching. So such a difference may come from the face that was found, and not from the film or electrode."], "members": [{"member": "HfO₂", "note": "Its cell has 79 Å², with an electrode strained by up to 4%.", "HSE06's edges on r²SCAN+rVV10's line-up": 1.88}, {"member": "Hf₀.₅Zr₀.₅O₂", "note": "Its cell has 79 Å², with an electrode strained by up to 5%.", "HSE06's edges on r²SCAN+rVV10's line-up": 1.62}, {"member": "ZrO₂", "note": "Its cell has 80 Å², with an electrode strained by up to 5%.", "HSE06's edges on r²SCAN+rVV10's line-up": 1.54}]}, {"quantity": "the electron barrier at the top electrode, with the polarisation pointing away from it, in eV", "methods_and_checks": ["Each is a shorted, periodic stack at 0 K, relaxed in r²SCAN+rVV10 in VASP from one domain, with interfaces that the learned potential PET-MAD proposed. The other methods are single points on that structure. The electrodes are strained onto the film, by amounts and in cells that can differ between members. An alloy is one ordered arrangement. A stack with an electrode of pure Fe, Co or Ni has collinear spin, and any other has no spin, even if it's magnetic. A barrier is the distance from the Fermi level to the film's band edge, extrapolated to its outermost cations along the straight line of the electrostatic potential at its middle's atoms, whose slope is the field. In a polar (001) fluorite that line is fitted with a tail from each face, which falls to 31% a plane, so its field is the one that the middle would have without the faces' distortions. These ideal interfaces miss our marks against measured ones, which are rough, oxidised and full of defects. Our 52 barriers with HSE06's edges are a mean of 0.6 eV (28%) off, counting three that we couldn't calculate as wholly wrong, and their changes between electrodes 0.47 eV (94%), with 71% of signs right. In GaN the Fermi level always came out too near the valence band, by up to 1.2 eV. In our own tests, HSE06 in the whole stack differed from its edges alone by a mean of 0.15 eV, and by up to 0.7 (25%). An electrode twice as thick moved two stacks' barriers by up to 0.07 eV (3%), and Quantum ESPRESSO matched VASP's PBEsol barriers to a mean of 0.01 eV (under 1%). Faces of nearly the same energy can have very different barriers, and the search can miss a lower one. Between HfO₂, Hf₀.₅Zr₀.₅O₂ and ZrO₂ on one electrode, beyond the usual shift between those films, 30% of the barriers differed by over 0.25 eV (14% of their mean), and the worst by 2.5 eV, which can reverse the change on switching. So such a difference may come from the face that was found, and not from the film or electrode."], "members": [{"member": "HfO₂", "note": "Its cell has 79 Å², with an electrode strained by up to 4%.", "r²SCAN+rVV10": 1.46, "PBEsol": 1.23, "LDA": 1.16, "RPBE": 1.35}, {"member": "Hf₀.₅Zr₀.₅O₂", "note": "Its cell has 79 Å², with an electrode strained by up to 5%.", "r²SCAN+rVV10": 1.2, "PBEsol": 1.0, "LDA": 0.95, "RPBE": 1.04}, {"member": "ZrO₂", "note": "Its cell has 80 Å², with an electrode strained by up to 5%.", "r²SCAN+rVV10": 1.13, "PBEsol": 0.93, "LDA": 0.89, "RPBE": 0.97}], "agreement": {"margin": 0.05, "all methods": {"on_each_member's_sign": {"agree": 3, "disagree": 0}, "on_each_pair's_order": {"agree": 3, "disagree": 0}}, "PBEsol against r²SCAN+rVV10": {"on_each_member's_sign": {"agree": 3, "disagree": 0}, "on_each_pair's_order": {"agree": 3, "disagree": 0}, "mean_difference": -0.21, "mean_absolute_difference_as_percent_of_the_mean_size": 16.6, "mean_absolute_difference_in_changes_between_members_as_percent_of_their_mean_size": 9.1}, "LDA against r²SCAN+rVV10": {"on_each_member's_sign": {"agree": 3, "disagree": 0}, "on_each_pair's_order": {"agree": 3, "disagree": 0}, "mean_difference": -0.263, "mean_absolute_difference_as_percent_of_the_mean_size": 20.8, "mean_absolute_difference_in_changes_between_members_as_percent_of_their_mean_size": 18.2}, "RPBE against r²SCAN+rVV10": {"on_each_member's_sign": {"agree": 3, "disagree": 0}, "on_each_pair's_order": {"agree": 3, "disagree": 0}, "mean_difference": -0.143, "mean_absolute_difference_as_percent_of_the_mean_size": 11.3, "mean_absolute_difference_in_changes_between_members_as_percent_of_their_mean_size": 15.2}}}, {"quantity": "the upward polarisation in the film's middle, as a share of the bulk's at the same strain, after relaxing from the upward state", "methods_and_checks": ["Each is a shorted, periodic stack at 0 K, relaxed in r²SCAN+rVV10 in VASP from one domain, with interfaces that the learned potential PET-MAD proposed. The other methods are single points on that structure. The electrodes are strained onto the film, by amounts and in cells that can differ between members. An alloy is one ordered arrangement. A stack with an electrode of pure Fe, Co or Ni has collinear spin, and any other has no spin, even if it's magnetic. The barriers' changes on switching also miss our mark. Eight are a mean of 0.7 eV (130%) from measured ones, which is worse than guessing no change. SrRuO₃'s screening length on BaTiO₃ is 2.1 and 3.4 times two measured ones. An electrode twice as thick moved two stacks' changes by 0.05 eV (14 and 10%). Faces of nearly the same energy can have very different barriers, and the search can miss a lower one. Between HfO₂, Hf₀.₅Zr₀.₅O₂ and ZrO₂ on one electrode, beyond the usual shift between those films, 30% of the barriers differed by over 0.25 eV (14% of their mean), and the worst by 2.5 eV, which can reverse the change on switching. So such a difference may come from the face that was found, and not from the film or electrode."], "members": [{"member": "HfO₂", "note": "Its cell has 79 Å², with an electrode strained by up to 4%.", "r²SCAN+rVV10": 1.07}, {"member": "Hf₀.₅Zr₀.₅O₂", "note": "Its cell has 79 Å², with an electrode strained by up to 5%.", "r²SCAN+rVV10": 1.08}, {"member": "ZrO₂", "note": "Its cell has 80 Å², with an electrode strained by up to 5%.", "r²SCAN+rVV10": 1.07}]}, {"quantity": "the top electrode's electron barrier with the polarisation pointing away from it, less that with it pointing towards it, in eV", "methods_and_checks": ["Each is a shorted, periodic stack at 0 K, relaxed in r²SCAN+rVV10 in VASP from one domain, with interfaces that the learned potential PET-MAD proposed. The other methods are single points on that structure. The electrodes are strained onto the film, by amounts and in cells that can differ between members. An alloy is one ordered arrangement. A stack with an electrode of pure Fe, Co or Ni has collinear spin, and any other has no spin, even if it's magnetic. A barrier is the distance from the Fermi level to the film's band edge, extrapolated to its outermost cations along the straight line of the electrostatic potential at its middle's atoms, whose slope is the field. In a polar (001) fluorite that line is fitted with a tail from each face, which falls to 31% a plane, so its field is the one that the middle would have without the faces' distortions. A cubic electrode on a perovskite starts from one registry in both polarities, and otherwise each polarity has its own lowest interfaces. A change in their bonding can outweigh the imperfect screening, and reverse the sign. The barriers' changes on switching also miss our mark. Eight are a mean of 0.7 eV (130%) from measured ones, which is worse than guessing no change. SrRuO₃'s screening length on BaTiO₃ is 2.1 and 3.4 times two measured ones. An electrode twice as thick moved two stacks' changes by 0.05 eV (14 and 10%). Faces of nearly the same energy can have very different barriers, and the search can miss a lower one. Between HfO₂, Hf₀.₅Zr₀.₅O₂ and ZrO₂ on one electrode, beyond the usual shift between those films, 30% of the barriers differed by over 0.25 eV (14% of their mean), and the worst by 2.5 eV, which can reverse the change on switching. So such a difference may come from the face that was found, and not from the film or electrode."], "members": [{"member": "HfO₂", "note": "Its cell has 79 Å², with an electrode strained by up to 4%.", "r²SCAN+rVV10": -0.51, "PBEsol": -0.5, "LDA": -0.5, "RPBE": -0.49}, {"member": "Hf₀.₅Zr₀.₅O₂", "note": "Its cell has 79 Å², with an electrode strained by up to 5%.", "r²SCAN+rVV10": -0.48, "PBEsol": -0.46, "LDA": -0.48, "RPBE": -0.48}, {"member": "ZrO₂", "note": "Its cell has 80 Å², with an electrode strained by up to 5%."}]}, {"quantity": "the top electrode's effective screening length, in Å", "methods_and_checks": ["Each is a shorted, periodic stack at 0 K, relaxed in r²SCAN+rVV10 in VASP from one domain, with interfaces that the learned potential PET-MAD proposed. The other methods are single points on that structure. The electrodes are strained onto the film, by amounts and in cells that can differ between members. An alloy is one ordered arrangement. A stack with an electrode of pure Fe, Co or Ni has collinear spin, and any other has no spin, even if it's magnetic. A barrier is the distance from the Fermi level to the film's band edge, extrapolated to its outermost cations along the straight line of the electrostatic potential at its middle's atoms, whose slope is the field. In a polar (001) fluorite that line is fitted with a tail from each face, which falls to 31% a plane, so its field is the one that the middle would have without the faces' distortions. The effective screening length is ε₀ times the barrier's change on switching, over the displacement field's. A cubic electrode on a perovskite starts from one registry in both polarities, and otherwise each polarity has its own lowest interfaces. A change in their bonding can outweigh the imperfect screening, and reverse the sign. The barriers' changes on switching also miss our mark. Eight are a mean of 0.7 eV (130%) from measured ones, which is worse than guessing no change. SrRuO₃'s screening length on BaTiO₃ is 2.1 and 3.4 times two measured ones. An electrode twice as thick moved two stacks' changes by 0.05 eV (14 and 10%). Faces of nearly the same energy can have very different barriers, and the search can miss a lower one. Between HfO₂, Hf₀.₅Zr₀.₅O₂ and ZrO₂ on one electrode, beyond the usual shift between those films, 30% of the barriers differed by over 0.25 eV (14% of their mean), and the worst by 2.5 eV, which can reverse the change on switching. So such a difference may come from the face that was found, and not from the film or electrode."], "members": [{"member": "HfO₂", "note": "Its cell has 79 Å², with an electrode strained by up to 4%.", "r²SCAN+rVV10": -0.038}, {"member": "Hf₀.₅Zr₀.₅O₂", "note": "Its cell has 79 Å², with an electrode strained by up to 5%.", "r²SCAN+rVV10": -0.035}, {"member": "ZrO₂", "note": "Its cell has 80 Å², with an electrode strained by up to 5%."}]}, {"quantity": "the field along the polarisation, in MV/cm", "methods_and_checks": ["Each is a shorted, periodic stack at 0 K, relaxed in r²SCAN+rVV10 in VASP from one domain, with interfaces that the learned potential PET-MAD proposed. The other methods are single points on that structure. The electrodes are strained onto the film, by amounts and in cells that can differ between members. An alloy is one ordered arrangement. A stack with an electrode of pure Fe, Co or Ni has collinear spin, and any other has no spin, even if it's magnetic. A barrier is the distance from the Fermi level to the film's band edge, extrapolated to its outermost cations along the straight line of the electrostatic potential at its middle's atoms, whose slope is the field. In a polar (001) fluorite that line is fitted with a tail from each face, which falls to 31% a plane, so its field is the one that the middle would have without the faces' distortions. A cubic electrode on a perovskite starts from one registry in both polarities, and otherwise each polarity has its own lowest interfaces. A change in their bonding can outweigh the imperfect screening, and reverse the sign. The barriers' changes on switching also miss our mark. Eight are a mean of 0.7 eV (130%) from measured ones, which is worse than guessing no change. SrRuO₃'s screening length on BaTiO₃ is 2.1 and 3.4 times two measured ones. An electrode twice as thick moved two stacks' changes by 0.05 eV (14 and 10%). Faces of nearly the same energy can have very different barriers, and the search can miss a lower one. Between HfO₂, Hf₀.₅Zr₀.₅O₂ and ZrO₂ on one electrode, beyond the usual shift between those films, 30% of the barriers differed by over 0.25 eV (14% of their mean), and the worst by 2.5 eV, which can reverse the change on switching. So such a difference may come from the face that was found, and not from the film or electrode."], "members": [{"member": "HfO₂", "note": "Its cell has 79 Å², with an electrode strained by up to 4%.", "r²SCAN+rVV10": 2.92, "PBEsol": 2.83, "LDA": 2.83, "RPBE": 2.82}, {"member": "Hf₀.₅Zr₀.₅O₂", "note": "Its cell has 79 Å², with an electrode strained by up to 5%.", "r²SCAN+rVV10": 2.73, "PBEsol": 2.64, "LDA": 2.72, "RPBE": 2.76}, {"member": "ZrO₂", "note": "Its cell has 80 Å², with an electrode strained by up to 5%."}]}]}